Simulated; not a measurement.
{"material": "amorphous SiO₂/largely crystalline HfO₂ with an oxide layer of 50% Ga and 50% Nb", "family": "dipole layers between amorphous silica and largely crystalline hafnia", "design": {"dopant": "Ga", "codopant": "Nb", "share": 50}, "added_cations_1e14_per_cm2": {"Ga": 3.63, "Nb": 3.63}, "method": "Learned potentials made this structure. NEP89 quenched the two films, and PET-MAD relaxed them, and then, with every mass set to 25 u, melted the middle of the stack at 5000 K, held it at 3200 K for 4.5 ps, cooled it to 1400 K in 9 ps and then to 100 K, and relaxed it. r²SCAN at 500 eV (PAW, Γ point, dipole correction) then relaxed it for up to 12 steps, towards 0.12 eV/Å. Atoms tagged 0 stayed where the potentials put them, and those tagged 2 moved as one body. The undoped stacks' and crystalline oxides' values were calculated beforehand in the DFT code, with the same PAW files. A threshold shift is the vacuum step of a blank, which is the same stack with a layer of HfO₂, less this stack's.", "check_against_measurements": "This method missed its check: for six elements, differences between mean shifts were 0.32 V off, where 0.25 was allowed and predicting no change gives 0.44. That supports a large change's direction, and not its size. The other quantities are unchecked. No measured shift was compared for Ga. No measured shift was compared for Nb.", "limits": "There is no silicon channel, gate metal or fixed charge, and the layer was put at the interface by hand. The potentials have no explicit long-range electrostatics. PET-MAD's energies favour large dipoles more than r²SCAN's do, so it probably exaggerates differences between layers. The slab's free faces can set its gap. The melt's height is fixed by an assumed volume for each oxide, which the added thickness mostly repeats.", "note": "This is one small glass. Its step scatters from glass to glass by 0.6 to 1.2 V, depending on the layer, so only the mean of many is a prediction. A state's shares are as the DFT code divides it among the atoms, and another division would give other shares.", "zero_of_the_shifts": "The blank only adds HfO₂ to HfO₂, which should shift nothing, yet its vacuum step lies 0.26 ± 0.05 V from that of the stack with no layer, for an unknown cause. So the zero of these shifts is unsure by about that much, and those from the blank were mostly more negative than the measured ones. This layer's mean shift is negative from the blank and positive from the stack with no layer, so the calculation doesn't show which way it moves a threshold.", "threshold_shift_of_all_cells_V": {"mean": -0.053, "standard_error": 0.07, "cells": 127, "mean_from_the_stack_with_no_layer": 0.209}, "r2SCAN": {"vacuum_step_hafnia_less_silica_eV": -2.066, "slab_gap_eV": 3.482, "highest_filled_state_shares": {"O": 0.93, "Si": 0.0, "Hf": 0.05, "Ga": 0.0, "Nb": 0.01}, "lowest_empty_state_shares": {"O": 0.35, "Si": 0.01, "Hf": 0.05, "Ga": 0.01, "Nb": 0.59}, "threshold_shift_V": 0.566, "largest_force_left_eV_per_angstrom": 0.119, "dopants": {"Ga": {"effective_coordination_number": 4.17, "oxygen_bond_angstrom": 1.857, "share_of_its_oxygens_on_Si": 0.44, "share_of_its_oxygens_on_Hf": 0.38}, "Nb": {"effective_coordination_number": 4.5, "oxygen_bond_angstrom": 1.901, "share_of_its_oxygens_on_Si": 0.27, "share_of_its_oxygens_on_Hf": 0.33}}, "Si_O_Si_bridges": 42, "oxygens_on_one_Si": 12, "O_O_bonds": 0}, "structure_from_the_learned_potentials": {"cell_angstrom": [10.5, 10.5, 29.0], "elements": "O Si O O O O Si O O O Si O O O Si O O Si O Si O Si O O O Si O Si Si O Si Si O O O O Si O O O O O Si O O O O O Si Si Si Si O O O O O O O O Si O O Si Si Si O O Si O Si O O Hf O Hf Hf Hf Hf O Hf O Hf Hf O O Hf O Hf O Hf O Hf O O Hf O O O Hf O Hf O O O O O O O O O O Hf O O O O O O O O O O O Hf Hf Hf O Hf O O Hf O O O O Hf O Hf O Hf O O O Ga O Nb O O O Nb O O O O O O Ga Ga O Nb O O Nb O O O Ga", "tags": "010100001001101001000101011101000010001111011110110101011011111010010011112211221221121212112222111112212221122121222111122212211112121112222121111111111111111111111111", "positions_angstrom": [[2.121, 7.28, 5.104], [6.548, 8.444, 9.83], [10.264, 1.556, 7.839], [4.007, 5.624, 16.473], [2.691, 8.242, 7.593], [8.355, 8.876, 6.658], [4.831, 10.38, 5.988], [0.05, 10.174, 5.878], [8.632, 0.428, 11.452], [6.27, 8.581, 8.226], [0.687, 0.964, 6.615], [0.878, 0.38, 11.25], [1.428, 2.491, 9.694], [10.127, 7.461, 5.475], [10.041, 10.255, 11.937], [0.096, 8.623, 7.891], [5.405, 4.219, 6.254], [4.992, 5.79, 10.008], [1.073, 3.748, 7.444], [0.381, 2.865, 8.598], [3.674, 9.359, 5.409], [9.404, 4.44, 10.685], [3.021, 3.514, 5.581], [8.087, 8.003, 10.101], [0.8, 4.905, 5.12], [2.945, 6.657, 15.89], [2.652, 6.673, 14.328], [6.996, 0.503, 11.618], [0.868, 6.426, 5.688], [6.41, 1.985, 11.299], [1.425, 3.586, 5.868], [3.498, 0.993, 8.21], [4.831, 1.484, 5.514], [4.603, 10.494, 7.58], [6.329, 9.856, 10.657], [6.742, 6.724, 6.497], [9.913, 8.779, 6.428], [4.023, 2.496, 7.812], [3.222, 0.801, 9.84], [1.72, 5.27, 11.752], [7.163, 5.637, 15.329], [7.863, 4.059, 10.703], [6.857, 8.356, 6.74], [3.407, 5.89, 9.997], [2.735, 7.81, 11.712], [9.844, 3.932, 9.222], [5.379, 4.51, 10.925], [1.055, 6.288, 7.306], [2.241, 6.551, 10.87], [6.578, 3.609, 11.545], [1.317, 7.613, 8.196], [8.932, 7.472, 11.378], [0.813, 2.128, 5.465], [10.013, 8.648, 11.724], [2.126, 0.716, 7.358], [10.083, 0.064, 13.572], [2.29, 2.519, 11.974], [6.137, 9.443, 5.744], [10.278, 3.582, 11.76], [1.251, 7.199, 9.747], [2.008, 1.454, 10.756], [7.988, 7.326, 12.708], [3.26, 9.642, 14.02], [5.452, 5.758, 6.867], [0.043, 4.331, 14.941], [3.242, 7.932, 6.076], [4.287, 6.706, 6.26], [5.638, 7.234, 10.434], [4.372, 2.923, 6.269], [5.309, 5.519, 8.474], [1.303, 3.809, 12.307], [9.56, 6.031, 11.004], [6.194, 1.514, 18.208], [7.816, 5.603, 18.528], [2.617, 3.314, 21.875], [4.368, 4.728, 22.361], [4.492, 5.609, 18.448], [9.528, 2.963, 19.824], [4.367, 9.976, 22.374], [6.122, 5.84, 22.081], [6.167, 8.2, 19.762], [9.616, 3.311, 21.879], [0.867, 4.726, 22.361], [2.663, 8.154, 19.847], [5.219, 7.188, 13.417], [2.617, 0.588, 22.078], [9.692, 8.311, 19.737], [4.366, 8.602, 23.846], [0.966, 0.247, 18.231], [7.863, 3.353, 23.834], [4.5, 0.284, 18.403], [2.715, 6.62, 18.56], [9.618, 2.06, 23.463], [2.616, 8.562, 21.891], [4.364, 3.356, 23.832], [0.868, 9.974, 22.374], [7.814, 1.842, 20.094], [7.928, 9.666, 20.214], [0.753, 4.354, 20.133], [1.049, 5.542, 18.334], [2.803, 0.911, 17.114], [7.869, 4.726, 22.364], [0.867, 6.16, 23.892], [9.566, 6.549, 17.75], [4.368, 0.917, 23.891], [6.114, 3.316, 21.877], [6.115, 8.564, 21.891], [1.092, 1.822, 19.493], [7.902, 4.429, 20.241], [0.868, 0.916, 23.893], [0.87, 3.355, 23.832], [0.75, 7.08, 19.804], [2.618, 7.307, 23.47], [4.412, 4.368, 20.22], [7.873, 6.16, 23.894], [9.617, 0.583, 22.083], [6.119, 0.589, 22.08], [0.824, 9.679, 20.18], [9.154, 3.336, 15.108], [4.435, 9.687, 20.198], [4.21, 1.849, 19.664], [9.619, 5.838, 22.076], [9.615, 8.56, 21.89], [4.367, 6.162, 23.89], [6.074, 2.951, 19.731], [7.866, 9.974, 22.376], [6.118, 2.064, 23.462], [9.486, 1.552, 18.293], [2.616, 3.088, 19.82], [6.568, 2.242, 15.208], [9.163, 4.0, 18.123], [2.618, 2.065, 23.46], [4.486, 7.125, 20.04], [2.616, 5.841, 22.076], [8.007, 7.12, 19.897], [2.637, 4.2, 18.256], [7.838, 0.353, 18.572], [7.868, 0.915, 23.896], [9.619, 7.307, 23.47], [0.868, 8.602, 23.846], [6.119, 7.309, 23.472], [1.405, 6.645, 16.533], [7.863, 8.6, 23.848], [6.182, 4.274, 18.254], [7.345, 3.872, 14.751], [9.356, 8.396, 15.326], [9.898, 10.169, 15.385], [8.148, 0.292, 16.144], [6.778, 4.017, 13.067], [6.699, 8.778, 15.088], [3.02, 9.827, 15.84], [2.662, 9.476, 18.361], [3.627, 8.139, 16.279], [6.183, 6.782, 18.2], [6.186, 9.531, 18.258], [9.981, 5.782, 14.605], [1.146, 3.773, 13.919], [10.145, 6.929, 15.998], [9.833, 2.74, 16.83], [4.913, 0.114, 16.095], [6.491, 0.397, 15.109], [0.236, 1.186, 16.296], [6.64, 0.222, 13.21], [6.839, 7.19, 14.218], [9.691, 9.539, 18.099], [1.14, 9.48, 16.01], [0.596, 4.135, 16.477], [3.499, 7.892, 13.303]]}, "structure_after_r2SCAN": {"cell_angstrom": [10.5, 10.5, 29.0], "elements": "O Si O O O O Si O O O Si O O O Si O O Si O Si O Si O O O Si O Si Si O Si Si O O O O Si O O O O O Si O O O O O Si Si Si Si O O O O O O O O Si O O Si Si Si O O Si O Si O O Hf O Hf Hf Hf Hf O Hf O Hf Hf O O Hf O Hf O Hf O Hf O O Hf O O O Hf O Hf O O O O O O O O O O Hf O O O O O O O O O O O Hf Hf Hf O Hf O O Hf O O O O Hf O Hf O Hf O O O Ga O Nb O O O Nb O O O O O O Ga Ga O Nb O O Nb O O O Ga", "tags": "010100001001101001000101011101000010001111011110110101011011111010010011112211221221121212112222111112212221122121222111122212211112121112222121111111111111111111111111", "positions_angstrom": [[2.121, 7.28, 5.104], [6.572, 8.398, 9.822], [10.264, 1.556, 7.839], [4.249, 5.383, 16.458], [2.691, 8.242, 7.593], [8.355, 8.876, 6.658], [4.831, 10.38, 5.988], [0.05, 10.174, 5.878], [8.682, 0.383, 11.455], [6.27, 8.581, 8.226], [0.687, 0.964, 6.615], [0.905, 0.344, 11.207], [1.438, 2.475, 9.68], [10.127, 7.461, 5.475], [10.092, 10.196, 11.904], [0.096, 8.623, 7.891], [5.405, 4.219, 6.254], [5.021, 5.748, 10.018], [1.073, 3.748, 7.444], [0.381, 2.865, 8.598], [3.674, 9.359, 5.409], [9.438, 4.397, 10.707], [3.021, 3.514, 5.581], [8.11, 7.932, 10.062], [0.8, 4.905, 5.12], [3.19, 6.424, 15.872], [2.85, 6.435, 14.32], [7.047, 0.445, 11.623], [0.868, 6.426, 5.688], [6.456, 1.92, 11.291], [1.425, 3.586, 5.868], [3.498, 0.993, 8.21], [4.831, 1.484, 5.514], [4.603, 10.494, 7.58], [6.378, 9.795, 10.676], [6.742, 6.724, 6.497], [9.913, 8.779, 6.428], [4.023, 2.496, 7.812], [3.246, 0.782, 9.83], [1.731, 5.224, 11.734], [7.325, 5.507, 15.306], [7.9, 4.034, 10.791], [6.857, 8.356, 6.74], [3.438, 5.847, 10.029], [2.747, 7.741, 11.768], [9.833, 3.902, 9.232], [5.422, 4.463, 10.926], [1.055, 6.288, 7.306], [2.261, 6.514, 10.872], [6.596, 3.541, 11.571], [1.317, 7.613, 8.196], [8.985, 7.418, 11.324], [0.813, 2.128, 5.465], [10.06, 8.598, 11.656], [2.126, 0.716, 7.358], [10.191, -0.05, 13.544], [2.336, 2.474, 11.941], [6.137, 9.443, 5.744], [10.313, 3.534, 11.779], [1.297, 7.194, 9.746], [2.027, 1.428, 10.726], [8.088, 7.228, 12.677], [3.43, 9.465, 14.057], [5.452, 5.758, 6.867], [0.191, 4.201, 14.96], [3.242, 7.932, 6.076], [4.287, 6.706, 6.26], [5.666, 7.193, 10.445], [4.372, 2.923, 6.269], [5.309, 5.519, 8.474], [1.354, 3.758, 12.288], [9.633, 5.988, 10.962], [6.475, 1.238, 18.209], [8.1, 5.33, 18.549], [2.915, 2.965, 21.866], [4.665, 4.379, 22.352], [4.778, 5.328, 18.418], [9.829, 2.661, 19.818], [4.665, 9.626, 22.365], [6.419, 5.491, 22.071], [6.448, 7.909, 19.744], [9.914, 2.961, 21.87], [1.165, 4.377, 22.352], [2.943, 7.862, 19.825], [5.359, 7.089, 13.444], [2.915, 0.239, 22.069], [9.966, 8.001, 19.713], [4.664, 8.252, 23.837], [1.229, -0.018, 18.237], [8.161, 3.004, 23.824], [4.771, 0.013, 18.41], [3.002, 6.33, 18.555], [9.916, 1.71, 23.453], [2.914, 8.213, 21.882], [4.661, 3.007, 23.822], [1.166, 9.625, 22.365], [8.116, 1.536, 20.078], [8.221, 9.354, 20.204], [1.053, 4.059, 20.13], [1.338, 5.261, 18.322], [3.035, 0.682, 17.214], [8.167, 4.377, 22.355], [1.164, 5.811, 23.882], [9.824, 6.344, 17.792], [4.666, 0.568, 23.882], [6.412, 2.967, 21.868], [6.412, 8.214, 21.882], [1.355, 1.53, 19.533], [8.182, 4.111, 20.241], [1.166, 0.567, 23.883], [1.168, 3.006, 23.822], [1.037, 6.784, 19.798], [2.915, 6.958, 23.461], [4.689, 4.066, 20.199], [8.171, 5.811, 23.885], [9.915, 0.234, 22.074], [6.417, 0.239, 22.071], [1.115, 9.361, 20.16], [9.307, 3.217, 15.132], [4.714, 9.371, 20.184], [4.497, 1.556, 19.676], [9.916, 5.489, 22.067], [9.913, 8.21, 21.88], [4.665, 5.812, 23.881], [6.371, 2.661, 19.716], [8.164, 9.624, 22.367], [6.415, 1.715, 23.452], [9.779, 1.287, 18.266], [2.903, 2.793, 19.799], [6.768, 2.084, 15.268], [9.446, 3.739, 18.14], [2.916, 1.716, 23.451], [4.775, 6.823, 20.014], [2.914, 5.491, 22.066], [8.279, 6.812, 19.93], [2.902, 3.904, 18.228], [8.122, 0.069, 18.57], [8.165, 0.566, 23.887], [9.917, 6.957, 23.461], [1.165, 8.252, 23.837], [6.417, 6.96, 23.462], [1.664, 6.434, 16.562], [8.16, 8.251, 23.838], [6.474, 3.992, 18.247], [7.463, 3.734, 14.753], [9.63, 8.243, 15.341], [10.112, 10.022, 15.36], [8.386, 0.13, 16.113], [6.756, 3.878, 13.118], [6.962, 8.663, 15.067], [3.237, 9.606, 15.877], [2.941, 9.168, 18.322], [3.874, 7.9, 16.235], [6.476, 6.505, 18.184], [6.474, 9.258, 18.251], [10.157, 5.666, 14.67], [1.259, 3.67, 13.897], [10.406, 6.794, 16.058], [10.059, 2.522, 16.798], [5.123, -0.089, 16.119], [6.685, 0.247, 15.12], [0.5, 1.007, 16.246], [6.721, 0.148, 13.219], [6.993, 7.054, 14.209], [9.946, 9.277, 18.104], [1.358, 9.3, 16.04], [0.809, 3.943, 16.462], [3.619, 7.724, 13.304]]}, "run_times": ["melt and quench of 2 cells with the learned potential PET-MAD, 64 runs (168 atoms): 3,096 to 5,842 s each on 4 vCPUs (AMD EPYC, Intel Xeon).", "r²SCAN relaxation, 127 runs (168 atoms): 116 to 860 s each on 16 vCPUs (AMD EPYC, Intel Xeon).", "HSE06 single point, 4 runs (168 atoms): 423 to 811 s each on 16 vCPUs (AMD EPYC, Intel Xeon)."]}